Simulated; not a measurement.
{"formula": "Li3Cd2RhO6", "space_group": "C2/m", "property": "magnetic ground state among collinear orders", "method": {"name": "r²SCAN", "program": "dft", "known_error": "On oxides and halides that come out as metals without a U in our tests, it told rightly whether a magnet has a net moment or is an antiferromagnet in 25 of 44, and gave moments to 32 of 38 that have no magnetic order. Its competing phases and elements may have used any of our builds. Put on one zero, their energies agreed within 0.13 meV per atom in nine of ten, but about one magnetic run in fifty ended in another state."}, "notes": ["The moments are spins alone, and a site's is that within a sphere whose radius is about 0.4 of its atom's shortest bond. That holds only a third to three quarters of a 4d or 5d ion's spin.", "A label such as O1 counts that element's sites, in the structure's order.", "Without a U, r²SCAN can turn an insulating oxide or halide with moments into a metal.", "r²SCAN can give a metal moments that are too large, or that the real one lacks, and can choose the wrong order."], "caution": "Some of these results are doubtful; see the notes after them.", "structure": {"cell": {"a": 5.453, "b": 9.84, "c": 5.123, "beta": 109.02}, "sites": [["Li", "2a", 0, 0, 0], ["Li", "4g", 0, 0.3689, 0], ["Cd", "4h", 0, 0.1712, 0.5], ["Rh", "2d", 0, 0.5, 0.5], ["O", "4i", 0.273, 0, 0.7326], ["O", "8j", 0.2159, 0.359, 0.7417]], "relaxed_in": "r²SCAN", "starting_structure": "a calculated one from the Alexandria database"}, "values": {"magnetic_order": "antiferromagnetic", "kind_of_order_is_decided_in_this_method": false, "net_moment_μB_per_formula_unit": 0.0, "site_moments_μB": {"Rh": [0.92, -0.92], "O1": [0.1, -0.1], "O2": [0.13, -0.13]}, "list_of_orders": [{"order": "the ground state's order (spins opposed in all of the Rh–Rh pairs at 5.12 Å, none at 5.45 Å and none at 5.63 Å)", "energy_meV_per_magnetic_atom": -3.0}, {"order": "parallel spins", "energy_meV_per_magnetic_atom": 0}, {"order": "spins opposed in half of the Rh–Rh pairs at 5.12 Å, half at 5.45 Å and 1/4 at 5.63 Å", "energy_meV_per_magnetic_atom": 31}, {"order": "spins opposed in none of the Rh–Rh pairs at 5.12 Å, all at 5.45 Å and half at 5.63 Å", "energy_meV_per_magnetic_atom": 57}]}, "ground_state": {"method": "r²SCAN", "program": "dft", "energy_above_hull_meV_per_atom": 74}, "notes_on_the_results": {"notes": ["By their coarse meshes of k-points, the list's energies can be several meV off.", "The magnetic order is undecided, since the lowest states are too close to rank with confidence. One of them has a net moment of 2.0 μB per formula unit, and the values are for another. Spins are opposed in all of the Rh–Rh pairs at 5.12 Å and in none at 5.45 Å. The spins form alternating (001) layers, 4.8 Å apart.", "This is the lowest state found from eight collinear starts. The list's distances and energies, per Rh, are from rougher runs with fewer k-points, on the structure relaxed from parallel spins. With the full k-points, and relaxed only where that promised a gain, this state lies 1.8 meV per Rh below parallel spins. Relaxing this order promised next to no gain, so its structure is the one to which the parallel start relaxed. The list leaves out further states, from +61 up.", "The ground state leaves out spin–orbit coupling, which is strong on Rh, and can change or remove the moments, and with them the order and any gap."]}}